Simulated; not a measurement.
{"title": "GeH₄(g) → GeH₃* + H*, at two neighbouring rebonded atoms at a step's foot (bare Si and bare Si) on otherwise H-covered Si(001)-2×1 with rebonded SB steps", "sort": "dissociative adsorption", "process": "epitaxy on Si from the vapour, or its doping, pretreatment or contamination", "equation": "GeH₄(g) → GeH₃* + H*", "surface": "H-covered Si(001)-2×1 with rebonded SB steps: a strip of the top layer, three dimers long, that repeats every eight surface spacings. The steps cross its dimer rows, and the lower terrace's first atoms are bonded to their edges. Each dangling bond bears H, except at the reacting site. The site is two neighbouring rebonded atoms at a step's foot (Si and Si), which are bare. What it costs to uncover a site isn't counted. In the equation, * marks a group on the surface.", "molecules": ["germane"], "series": [{"series": "dissociative adsorption, as the face changes (reaction: GeH₄(g) → GeH₃* + H*; crystal: Si; cover of the other sites: H)", "what_changes": "the face", "here": "(001)-2×1 with rebonded SB steps, at two neighbouring rebonded atoms at a step's foot (bare Si and bare Si)"}, {"series": "dissociative adsorption, as the reaction changes (crystal: Si; face: (001)-2×1 with rebonded SB steps; cover of the other sites: H; at two neighbouring rebonded atoms at a step's foot (bare Si and bare Si))", "what_changes": "the reaction", "here": "GeH₄(g) → GeH₃* + H*"}, {"series": "dissociative adsorption, as the cover of the other sites changes (reaction: GeH₄(g) → GeH₃* + H*; crystal: Si; face: (001)-2×1 with rebonded SB steps; at two neighbouring rebonded atoms at a step's foot (bare Si and bare Si))", "what_changes": "the cover of the other sites", "here": "H"}, {"series": "dissociative adsorption, as the site changes (reaction: GeH₄(g) → GeH₃* + H*; crystal: Si; face: (001)-2×1 with rebonded SB steps; cover of the other sites: H)", "what_changes": "the site", "here": "at two neighbouring rebonded atoms at a step's foot (bare Si and bare Si)"}, {"series": "dissociative adsorption, as the site's atoms change (reaction: GeH₄(g) → GeH₃* + H*; crystal: Si; face: (001)-2×1 with rebonded SB steps; cover of the other sites: H; site: two neighbouring rebonded atoms at a step's foot)", "what_changes": "the site's atoms", "here": "at two neighbouring rebonded atoms at a step's foot (bare Si and bare Si)"}], "method": {"slab": "The slab has 7 atomic layers, and was built at the bulk's r²SCAN+rVV10 lattice constants. Its lowest two layers are held, as is the underside's ending of H. The top's reconstruction and cover were chosen, and weren't tested against others. For this record DFT relaxed all but the 128 held atoms of the slab's 294 (Si₂₀₄H₉₀), in a periodic cell of 15.37 by 30.75 Å at 90° (4.73 nm²) that is 25 Å high.", "dft": "Plane-wave PAW DFT in our DFT code, with a cutoff of 510 eV (around which the plane waves fade out), the single k-point (0.25, 0.25), Gaussian smearing of 0.02 eV and a dipole correction. Each gas is one molecule in a box, at the same cutoff. Structures were converged on r²SCAN+rVV10's own forces, to 0.03 eV/Å unless a doubt says otherwise, by our optimiser, in which a learned potential only chooses the next point. Each energy is then a single point with a search for lower electronic states, magnetic ones included. The values in HSE06-D3(BJ), rev-vdW-DF2 and RPBE are such single points on r²SCAN+rVV10's structures, and not those methods' own minima or saddles. RPBE has no dispersion term, so can put a state that dispersion binds, as it does a large adsorbed molecule, far too high.", "search": "Paths were searched with the potential PET-MAD (PET-MAD-S 1.6, learned from r²SCAN without spin), with D3(BJ) added. From 2 choices of reacting atoms it relaxed 96 poses with the bonds half made, tried to climb from 2 of them to saddles, and drove the bonds from 10 other starts, and found 10 paths, repeats included. One of the lowest paths was then tried in DFT. Each saddle has a negative curvature in DFT, and was followed down on both sides. A lower path, or another reaction altogether, may exist. Any barrier between the gas and the path's start wasn't searched for in DFT.", "zero_point_terms": "They are harmonic, from the vibrations of 12 atoms at and around the reacting bonds, with all the others held. Each is for r²SCAN+rVV10's own states, and needn't suit a method whose value is between others."}, "known_errors": ["This sort of step missed our check against measurements. Against 3 measured activation energies of hydrides' and HCl's sticking on Si(001) and Ge(001), with zero-point terms added and the lowest of our mechanisms for each, r²SCAN+rVV10 was off by 0.33 eV on average (98% of their mean size), and too low in each. On the same structures the error was 0.26 eV (77%) in HSE06-D3(BJ), 0.21 eV (62%) in rev-vdW-DF2, 0.19 eV (57%) in RPBE. An apparent activation energy of sticking is only a rough measure of the saddle's energy from the gas.", "In 94 random steps of this kind, a second search with two to four times the tries found a path more than 0.1 eV lower, or one with no barrier, in 6, where barriers averaged 1.0 eV. Six slower ones hadn't ended, and neither search can find a mechanism that wasn't among its routes.", "On our structures, mostly of non-metals, VASP's single points repeated 133 of r²SCAN+rVV10's barriers to 0.008 eV on average (1% of their mean size), and 159 reaction energies to 0.012 eV (1%). A finer k-mesh moved such values by under 0.01 eV on average (under 1%), and by 0.17 eV at most.", "Energies are electronic ones, extrapolated to no smearing, with no zero-point, thermal or entropy terms and no spin–orbit coupling. They hold for this slab and coverage, and the slab's size wasn't varied for this case."], "doubts": ["Some of these results are doubtful; see the notes after them."], "reacting_bonds": {"site_and_mechanism": "GeH₃ goes to a surface Si atom and H to the other", "bonds_to_form": ["Ge295–Si24", "H296–Si23"], "bonds_to_break": ["Ge295–H296"]}, "outcome": "One saddle was found on the path.", "values": [{"quantity": "barrier", "definition": "The energy of the saddle less that of the adsorbed complex. The path itself starts 0.07 eV above the latter, and no barrier between those two was calculated. In rev-vdW-DF2 and RPBE, another of the path's saddles or minima gives a larger value, which is the one given.", "eV": {"r²SCAN+rVV10": 0.15, "HSE06-D3(BJ)": 0.09, "rev-vdW-DF2": 0.09, "RPBE": 0.11}, "agreement": "The slab's 3 methods with dispersion span 0.06 eV, or 40% of r²SCAN+rVV10's value.", "zero_point_term_to_add_eV": {"r²SCAN+rVV10": -0.03}}, {"quantity": "saddle's energy from the gas", "definition": "The energy of the saddle less that of the reactants apart. It's negative where the saddle lies below the gas's level.", "eV": {"r²SCAN+rVV10": -0.07, "HSE06-D3(BJ)": -0.24, "rev-vdW-DF2": -0.28, "RPBE": 0.17}, "agreement": "The slab's 3 methods with dispersion agree on the sign, and span 0.21 eV. RPBE, without dispersion, has the opposite sign to r²SCAN+rVV10.", "zero_point_term_to_add_eV": {"r²SCAN+rVV10": -0.02}}, {"quantity": "reverse barrier, with further reactions", "definition": "The energy of the saddle less that of the path's end. It isn't that of the equation as written, since other bonds have changed too (in the path's end, Si24–H298 formed).", "eV": {"r²SCAN+rVV10": 1.17, "HSE06-D3(BJ)": 1.12, "rev-vdW-DF2": 1.1, "RPBE": 1.07}, "agreement": "The slab's 3 methods with dispersion span 0.07 eV, or 6% of r²SCAN+rVV10's value.", "zero_point_term_to_add_eV": {"r²SCAN+rVV10": -0.02}}, {"quantity": "largest rise", "definition": "Each method's own largest rise from one state to a later one, between the reactants and the products, among the states that it calculated. In r²SCAN+rVV10 it's from the adsorbed complex to the saddle.", "eV": {"r²SCAN+rVV10": 0.15, "HSE06-D3(BJ)": 0.09, "rev-vdW-DF2": 0.09, "RPBE": 0.17}, "agreement": "The slab's 3 methods with dispersion span 0.06 eV, or 40% of r²SCAN+rVV10's value.", "zero_point_term_to_add_eV": {"r²SCAN+rVV10": -0.03}}, {"quantity": "adsorption energy", "definition": "The energy of the adsorbed complex less that of the reactants apart. It's negative where the gas binds, before it reacts. Only places near the reacting sites were searched.", "eV": {"r²SCAN+rVV10": -0.22, "HSE06-D3(BJ)": -0.33, "rev-vdW-DF2": -0.24, "RPBE": 0.12}, "agreement": "The slab's 3 methods with dispersion agree on the sign, and span 0.11 eV, or 50% of r²SCAN+rVV10's value. RPBE, without dispersion, has the opposite sign to r²SCAN+rVV10.", "zero_point_term_to_add_eV": {"r²SCAN+rVV10": 0.01}}, {"quantity": "reaction energy, with further reactions", "definition": "The energy of the path's end less that of the reactants apart. It's negative where the step releases energy. The product is the minimum in which this path ends, and may not be the lowest. It isn't that of the equation as written, since other bonds have changed too (in the path's end, Si24–H298 formed).", "eV": {"r²SCAN+rVV10": -1.25, "HSE06-D3(BJ)": -1.36, "rev-vdW-DF2": -1.38, "RPBE": -0.9}, "agreement": "The slab's 3 methods with dispersion agree on the sign, and span 0.13 eV, or 10% of r²SCAN+rVV10's value. RPBE, without dispersion, has the same sign as r²SCAN+rVV10.", "zero_point_term_to_add_eV": {"r²SCAN+rVV10": 0.0}}, {"quantity": "reaction energy to the lowest product found", "definition": "The same equation's energy, to the lowest product of a separate search over sites and conformers, which a learned potential proposed and DFT relaxed. No path to that product was calculated. This case's series take this value. Its route or site, before it relaxed: GeH₃ goes to a surface Si atom and H to the other. In it Si23 is bonded to H296, Si55, Si54 and Si27; Si24 is bonded to Ge295, Si55, Si56 and Si28; Ge295 is bonded to H299, H298, H297 and Si24; H296 is bonded to Si23.", "eV": {"r²SCAN+rVV10": -2.62, "HSE06-D3(BJ)": -2.75, "rev-vdW-DF2": -2.6, "RPBE": -2.21}, "agreement": "The slab's 3 methods with dispersion agree on the sign, and span 0.15 eV, or 6% of r²SCAN+rVV10's value. RPBE, without dispersion, has the same sign as r²SCAN+rVV10."}], "rate_constants": {"about": "log₁₀ of rates in s⁻¹ over one saddle at one site, by harmonic transition-state theory. Each takes its method's energies, and r²SCAN+rVV10's quantum vibrations of the atoms that the zero-point terms cover, with those under 50 cm⁻¹ raised to that. The spread is that of the methods with dispersion. It isn't the whole error, since tunnelling, other paths, anharmonic motion and the other atoms' entropy are left out. None is given where a barrier is too low for the theory, or from a molecule that the method binds by under 3kT. They haven't been checked against measurements, and aren't rates of growth or etching.", "tables": [{"of": "From the gas over the saddle. It's for a free site and an ideal gas at 1 Torr, and holds while adsorbed molecules mostly desorb again. None is given where they would mostly fill the site.", "rates": [{"celsius": 400, "log10_per_second": {"r²SCAN+rVV10": 3.1, "HSE06-D3(BJ)": 4.3, "rev-vdW-DF2": 4.6, "RPBE": 1.2}, "spread_in_decades": 1.5}, {"celsius": 600, "log10_per_second": {"r²SCAN+rVV10": 3.1, "HSE06-D3(BJ)": 4.0, "rev-vdW-DF2": 4.2, "RPBE": 1.6}, "spread_in_decades": 1.1}, {"celsius": 800, "log10_per_second": {"r²SCAN+rVV10": 3.1, "HSE06-D3(BJ)": 3.9, "rev-vdW-DF2": 4.1, "RPBE": 1.9}, "spread_in_decades": 1.0}, {"celsius": 1000, "log10_per_second": {"r²SCAN+rVV10": 3.2, "HSE06-D3(BJ)": 3.8, "rev-vdW-DF2": 4.0, "RPBE": 2.2}, "spread_in_decades": 0.8}]}, {"of": "From the adsorbed complex over the saddle. The molecule can desorb instead, so this doesn't rank gases by how readily they react. In rev-vdW-DF2 and RPBE another saddle or minimum gives a larger rise, so there the step is probably slower.", "rates": [{"celsius": 400, "log10_per_second": {"r²SCAN+rVV10": 10.1, "HSE06-D3(BJ)": 10.5, "rev-vdW-DF2": null, "RPBE": null}}, {"celsius": 600, "log10_per_second": {"r²SCAN+rVV10": null, "HSE06-D3(BJ)": 10.6, "rev-vdW-DF2": null, "RPBE": null}}, {"celsius": 800, "log10_per_second": {"r²SCAN+rVV10": null, "HSE06-D3(BJ)": 10.6, "rev-vdW-DF2": null, "RPBE": null}}]}]}, "notes": ["HSE06-D3(BJ)'s values are less sure, since the program warned of the path's start (dispersion reference change)."], "states": {"about": "All of these are r²SCAN+rVV10's, unless a key names another method. An atom's number is its place in the cell, and a bonded neighbour is any atom within about 1.3 times the sum of the covalent radii, which at a saddle can be a mere contact. Energies count from the surface before the step, with any arriving gas far away. An imaginary wavenumber is from DFT's curvature along a direction that the optimiser's model gave, so its size is a lower limit. Stiff vibrations are the harmonic ones above 1300 cm⁻¹, of the atoms around the reacting bonds alone. Bader's charges are left out where their basins were doubtful, and on a slab with covalent bonds between like atoms, where their signs can mislead. Löwdin's are on another scale, and are too positive by the electrons that their orbitals miss, as their mean shows. Atoms' moments are Hirshfeld's. A slab's gap and edges are those of the whole thin slab at its k-points, surface states and underside included, so they aren't the material's own. Those points omit Γ, so they can overstate even the slab's gap, and serve only to compare states. Where a molecule has no bound empty level, its LUMO is a state of its box. The dipole is the whole cell's, and is positive where its positive end is on top.", "in_order": [{"state": "the surface before the step", "is": "a minimum", "bonded_neighbours_Å": {"Si23": "Si55 2.37, Si54 2.38, Si27 2.50", "Si24": "Si55 2.37, Si56 2.38, Si28 2.50"}, "loewdin_charges_e": {"Si23": 0.04, "Si24": 0.04, "mean of all atoms": 0.04}, "moments_muB": {"cell": 0.0, "Si24": -0.59, "Si23": 0.59}, "gap_eV": {"r²SCAN+rVV10": 1.2, "HSE06-D3(BJ)": 1.56}, "band_edges_from_the_vacuum_eV": {"r²SCAN+rVV10": {"highest_filled": -5.09, "lowest_empty": -3.89}, "HSE06-D3(BJ)": {"highest_filled": -5.27, "lowest_empty": -3.71}}, "dipole_e_Å": 0.45}, {"state": "the arriving gas", "is": "a molecule of GeH₄", "lengths_Å": {"Ge295–H296": 1.52}, "stiff_vibrations_per_cm": [2165, 2175, 2176, 2176], "bonded_neighbours_Å": {"Ge295": "H296 1.52, H299 1.52, H298 1.52, H297 1.52", "H296": "Ge295 1.52"}, "loewdin_charges_e": {"Ge295": 0.39, "H296": -0.04, "mean of all atoms": 0.04}, "homo_lumo_gap_eV": {"r²SCAN+rVV10": 8.5, "HSE06-D3(BJ)": 8.66}}, {"state": "the adsorbed complex", "is": "a minimum off the path, the lowest that was found with the gas whole, which may lie at another site", "energy_eV": -0.22, "lengths_Å": {"Ge295–H296": 1.53, "Ge295–Si24": 3.85, "H296–Si3": 3.11}, "stiff_vibrations_per_cm": [2134, 2146, 2157, 2166], "bonded_neighbours_Å": {"Si3": "H271 1.49, Si4 2.42, Si27 2.44, Si31 2.45", "Si24": "Si55 2.37, Si56 2.38, Si28 2.50", "Ge295": "H299 1.52, H297 1.52, H298 1.52, H296 1.53", "H296": "Ge295 1.53"}, "loewdin_charges_e": {"Si3": 0.15, "Si24": 0.03, "Ge295": 0.37, "H296": -0.07, "mean of all atoms": 0.04}, "moments_muB": {"cell": 0.0, "Si23": 0.56, "Si24": -0.55}, "gap_eV": {"r²SCAN+rVV10": 1.2, "HSE06-D3(BJ)": 1.55}, "dipole_e_Å": 0.5}, {"state": "the path's start", "is": "a minimum", "energy_eV": -0.15, "lengths_Å": {"Ge295–Si24": 3.11, "H296–Si23": 3.56, "Ge295–H296": 1.51}, "stiff_vibrations_per_cm": [1671, 2160, 2193, 2212], "bonded_neighbours_Å": {"Si23": "Si55 2.42, Si54 2.45, Si27 2.60", "Si24": "H298 1.78, Si55 2.36, Si56 2.38, Si28 2.49", "Ge295": "H296 1.51, H299 1.52, H297 1.52, H298 1.62", "H296": "Ge295 1.51"}, "loewdin_charges_e": {"Si23": -0.21, "Si24": 0.23, "Ge295": 0.51, "H296": -0.01, "mean of all atoms": 0.04}, "gap_eV": {"r²SCAN+rVV10": 0.92, "HSE06-D3(BJ)": 1.29}, "dipole_e_Å": 0.8, "other_bonds_since_the_reactants": "Si24–H298 formed"}, {"state": "the saddle", "is": "a saddle", "energy_eV": -0.07, "lengths_Å": {"Ge295–Si24": 2.85, "H296–Si23": 2.24, "Ge295–H296": 1.58}, "angles_deg": {"H296–Ge295–Si24": 82, "Ge295–H296–Si23": 158}, "imaginary_wavenumber_per_cm": 56, "stiff_vibrations_per_cm": [1487, 1586, 2130, 2161], "bonded_neighbours_Å": {"Si23": "Si55 2.41, Si54 2.43, Si27 2.58", "Si24": "H298 1.72, Si55 2.39, Si56 2.39, Si28 2.49, Ge295 2.85", "Ge295": "H299 1.52, H297 1.52, H296 1.58, H298 1.65, Si24 2.85", "H296": "Ge295 1.58"}, "loewdin_charges_e": {"Si23": -0.2, "Si24": 0.21, "Ge295": 0.47, "H296": 0.0, "mean of all atoms": 0.04}, "gap_eV": {"r²SCAN+rVV10": 0.93, "HSE06-D3(BJ)": 1.3}, "dipole_e_Å": 0.77, "other_bonds_since_the_reactants": "Si24–H298 formed"}, {"state": "the path's end", "is": "a minimum", "energy_eV": -1.25, "lengths_Å": {"Ge295–Si24": 2.59, "H296–Si23": 1.49, "Ge295–H296": 3.16}, "stiff_vibrations_per_cm": [1553, 1929, 1957, 2174], "bonded_neighbours_Å": {"Si23": "H296 1.49, Si55 2.39, Si54 2.39, Si27 2.50", "Si24": "H298 1.60, Si55 2.39, Si56 2.43, Si28 2.47, Ge295 2.59", "Ge295": "H299 1.57, H297 1.57, H298 1.82, Si24 2.59", "H296": "Si23 1.49"}, "loewdin_charges_e": {"Si23": 0.18, "Si24": 0.2, "Ge295": 0.03, "H296": -0.04, "mean of all atoms": 0.04}, "gap_eV": {"r²SCAN+rVV10": 1.41, "HSE06-D3(BJ)": 1.84}, "dipole_e_Å": 0.34, "other_bonds_since_the_reactants": "Si24–H298 formed"}]}, "structures": {"about": "Positions in Å of the reacting groups and the atoms that hold them, with the vacuum along +z. The slab is periodic in its plane, so two bonded atoms may be printed a cell apart. The minima and saddles are r²SCAN+rVV10's.", "the path's start": "Si23 7.71 10.51 14.08; Si24 11.44 10.70 13.42; Si27 7.75 13.06 13.61; Si28 11.46 13.20 13.51; Si54 5.85 9.89 12.61; Si55 9.43 9.84 12.53; Si56 13.49 9.85 12.54; Ge295 11.23 10.82 16.51; H296 10.05 11.77 16.45; H297 11.05 9.67 17.49; H298 11.29 10.08 15.08; H299 12.57 11.51 16.63", "the saddle": "Si23 7.68 10.53 14.04; Si24 11.47 10.71 13.48; Si27 7.76 13.07 13.60; Si28 11.47 13.20 13.53; Si54 5.84 9.89 12.59; Si55 9.45 9.84 12.54; Si56 13.49 9.86 12.53; Ge295 10.73 10.41 16.22; H296 9.28 10.50 15.61; H297 10.99 9.10 16.96; H298 11.87 10.15 15.05; H299 11.37 11.60 16.92", "the path's end": "Si23 7.68 10.63 13.75; Si24 11.48 10.71 13.71; Si27 7.75 13.12 13.58; Si28 11.50 13.18 13.54; Si54 5.76 9.88 12.55; Si55 9.58 9.83 12.55; Si56 13.45 9.88 12.55; Ge295 10.58 10.72 16.14; H296 7.64 10.12 15.15; H297 10.58 9.22 16.60; H298 11.93 10.06 15.11; H299 11.82 11.21 16.95"}, "notes_on_the_results": {"doubts": ["At the path's end one of a fragment's own H atoms bridges to its site. The equation's product has no such bridge, and the way on to it wasn't calculated.", "By the path's end, Si24–H298 formed too. The equation doesn't show that, and the energies include it."]}, "run_times": ["relaxations with the learned potential PET-MAD and D3(BJ) (294 atoms): 71 s on 8 vCPUs (AMD EPYC).", "r²SCAN+rVV10 relaxation in our DFT code, with the learned potential PET-MAD choosing the steps, 9 runs (294 to 299 atoms): 147 to 2,112 s each on 16 vCPUs (AMD EPYC, Intel Xeon).", "a run of our DFT code that needed more memory, 18 runs (294 to 299 atoms): 149 to 717 s each on 16 vCPUs (AMD EPYC, AMD EPYC 9755, Intel Xeon).", "r²SCAN+rVV10 single point in our DFT code, with a search for lower electronic states, 13 runs (294 to 299 atoms): 200 to 1,035 s each on 32 vCPUs (AMD EPYC, AMD EPYC 9755, Intel Xeon).", "search for the step's paths with the learned potential PET-MAD and D3(BJ) (299 atoms): 2,312 s on 16 vCPUs (Intel Xeon).", "r²SCAN+rVV10 relaxation of a molecule in our DFT code, with the learned potential PET-MAD choosing the steps (5 atoms): 18 s on 8 vCPUs (AMD EPYC).", "r²SCAN+rVV10 single point of a molecule in our DFT code, with a search for lower electronic states (5 atoms): 19 s on 8 vCPUs (AMD EPYC).", "r²SCAN+rVV10 search for saddles and their ends in our DFT code, with the learned potential PET-MAD choosing the steps (299 atoms): 2,635 s on 32 vCPUs (AMD EPYC).", "r²SCAN+rVV10 relaxation in our DFT code, with the learned potential PET-MAD choosing the steps (299 atoms): 464 s on 32 vCPUs (AMD EPYC).", "rev-vdW-DF2 single point of a molecule in our DFT code, with a search for lower electronic states (5 atoms): 11 s on 8 vCPUs (AMD EPYC).", "RPBE single point of a molecule in our DFT code, with a search for lower electronic states (5 atoms): 6 s on 8 vCPUs (AMD EPYC).", "HSE06-D3(BJ) single point of a molecule in our DFT code, with a search for lower electronic states (5 atoms): 16 s on 8 vCPUs (AMD EPYC).", "rev-vdW-DF2 single point in our DFT code, with a search for lower electronic states, 2 runs (294 to 299 atoms): 139 to 193 s each on 32 vCPUs (AMD EPYC).", "RPBE single point in our DFT code, with a search for lower electronic states, 2 runs (294 to 299 atoms): 240 to 296 s each on 16 vCPUs (AMD EPYC).", "HSE06-D3(BJ) single point in our DFT code, with a search for lower electronic states, 2 runs (294 to 299 atoms): 47 to 49 s each on one H200.", "rev-vdW-DF2 single points on 4 structures in our DFT code, with a search for lower electronic states (299 atoms): 836 s on 32 vCPUs (AMD EPYC).", "RPBE single points on 4 structures in our DFT code, with a search for lower electronic states (299 atoms): 1,278 s on 16 vCPUs (AMD EPYC).", "HSE06-D3(BJ) single points on 4 structures in our DFT code, with a search for lower electronic states (299 atoms): 190 s on one H100.", "r²SCAN+rVV10 force constants by finite differences in our DFT code, 5 runs (294 to 299 atoms): 2,150 to 11,506 s each on 16 vCPUs (AMD EPYC).", "r²SCAN+rVV10 force constants by finite differences in our DFT code (5 atoms): 53 s on 8 vCPUs (AMD EPYC).", "search for the lowest product with the learned potential PET-MAD and D3(BJ) (299 atoms): 757 s on 16 vCPUs (Intel Xeon).", "ωB97M-V single point in our DFT code, with a search for lower electronic states (299 atoms): 217 s on one H200."]}